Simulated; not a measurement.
{"formula": "Zr4NiGe", "space_group": "I422", "property": "relaxed structure and formation energy", "method": {"name": "r²SCAN", "program": "dft", "known_error": "On alloys and other crystals with few anions or none in our tests, it missed measured formation enthalpies by 0.05 eV per atom and volumes by 1.5% on average. Its competing phases and elements may have used any of our builds. Put on one zero, their energies agreed within 0.13 meV per atom in nine of ten, but about one magnetic run in fifty ended in another state."}, "notes": ["A learned potential took the relaxation's first steps, and DFT finished it. No distortion of lower symmetry was looked for, except any that an order of spins or orbitals brings, so the crystal may be unstable against one.", "The hull is built from a list of measured and predicted phases of these elements, in the same method. Most of those were relaxed by a learned potential and then loosely by DFT, which in a few left the potential's cell as it was.", "In our tests the cohesive energies of 22 transition metals missed by 0.4 eV per atom on average, and a compound carries its elements' errors in proportion.", "The states at the Fermi level are averaged over about 0.1 eV.", "The formation energy is relative to ω-Zr (lower in r²SCAN than its usual form), ferromagnetic fcc Ni and diamond Ge.", "Our list of phases has no other structure of this formula, so none was compared."], "structure": {"cell": {"a": 6.528, "c": 5.427}, "sites": [["Zr", "8j", 0.1594, 0.6594, 0.25], ["Ni", "2a", 0, 0, 0], ["Ge", "2b", 0, 0, 0.5]], "relaxed_in": "r²SCAN", "before_relaxation": {"source": "a calculated one from the Alexandria database", "space_group": "I422", "cell": {"a": 6.578, "c": 5.398}, "sites": [["Zr", "8j", 0.1587, 0.6587, 0.25], ["Ni", "2a", 0, 0, 0], ["Ge", "2b", 0, 0, 0.5]]}}, "values": {"formation_energy_eV_per_atom": -0.509, "energy_above_hull_meV_per_atom": 46, "cohesive_energy_eV_per_atom": 5.72, "band_gap_eV": 0.0, "states_at_fermi_level_per_eV_per_atom": 1.03, "unenhanced_sommerfeld_coefficient_mJ_per_K2_per_mol_of_atoms": 2.43, "density_g_per_cm3": 7.13, "volume_Å3_per_atom": 19.27, "magnetic_order": "none", "dimensions_of_bonding": 3, "is_polar": false, "nearest_neighbours_Å": {"Ni–Ge": 2.71, "Zr–Ni": 2.8}, "neighbours": {"Zr": "2 Ni at 2.80 Å, 2 Ge at 2.80 Å and 11 Zr at 2.94 to 3.47 Å", "Ni": "2 Ge at 2.71 Å and 8 Zr at 2.80 Å", "Ge": "2 Ni at 2.71 Å and 8 Zr at 2.80 Å"}, "lowest_mixture_of_other_formulas": [{"formula": "Zr2Ge", "space_group": "I4/mcm", "share_of_atoms": 0.5, "formation_energy_eV_per_atom": -0.806, "structure_is_by_analogy": true}, {"formula": "Zr2Ni", "space_group": "I4/mcm", "share_of_atoms": 0.5, "formation_energy_eV_per_atom": -0.305, "structure_is_from": "the Materials Project"}], "energy_above_that_mixture_meV_per_atom": 46}, "notes_on_the_results": {"notes": ["The relaxed crystal is itself among the listed phases, one from Alexandria.", "No lower state came from starting with parallel or opposed spins."]}, "run_times": {"relaxation_and_ground_state": ["The learned potential PET-OMat, first guess at the structure, which DFT may not use (6 atoms): 8 s on 4 vCPUs (AMD EPYC).", "r²SCAN single point, 16 runs: from 5 s (6 atoms, 288 k-points, light settings) to 71 s (12 atoms, 144 k-points, spin-polarised, light settings) on 4 vCPUs, summing to 6.0 min.", "r²SCAN single point (12 atoms, 144 k-points, spin-polarised, light settings): 10 s on 16 vCPUs (AMD EPYC).", "r²SCAN relaxation (6 atoms, 7×7×7 k-mesh, 5 steps): 43 s on 4 vCPUs (Intel Xeon Platinum 8259CL).", "r²SCAN single point with band energies (6 atoms, 360 k-points, bands at 163 k-points): 13 s on 4 vCPUs (AMD EPYC 9R45).", "Together these used 31 vCPU-minutes."]}}